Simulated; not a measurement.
{"formula": "MgTaN2", "space_group": "I4_1/amd", "property": "band gap", "method": {"name": "HSE06, without phonons or spin–orbit coupling, but for the values that name the coupling", "program": "dft", "known_error": "In our tests HSE06 closed several narrow gaps, of up to 0.3 eV, and an optical one of 0.75 eV. A zero can also be false where the real crystal has a lower symmetry."}, "notes": ["The calculation keeps the crystal's symmetry, so it could miss a gap that needs orbitals or charges to order, or atoms to pair."], "caution": "The crystal's structure or ground state is in some doubt; see the notes after the results.", "structure": {"origin_choice": 2, "cell": {"a": 4.287, "c": 8.845}, "sites": [["Mg", "4a", 0, 0.75, 0.125], ["Ta", "4b", 0, 0.25, 0.375], ["N", "8e", 0, 0.25, 0.1236]], "relaxed_in": "r²SCAN", "starting_structure": "a calculated one from the Materials Project"}, "values": {"band_gap_eV": 0.0, "band_gap_with_spin_orbit_eV": 0.0}, "ground_state": {"method": "r²SCAN", "program": "dft", "energy_above_hull_meV_per_atom": 72, "band_gap_eV": 0.0, "band_gap_with_spin_orbit_eV": 0.0, "magnetic_order": "none"}, "notes_on_the_results": {"notes": ["When HSE06 is made self-consistent with spin–orbit coupling, there is still no gap.", "The remaining notes are on the crystal's structure and ground state.", "Learned potentials relaxed some other structures of this formula and put them higher, and DFT didn't calculate them, so one may still be lower."]}, "run_times": {"this_property": ["HSE06 single point with band energies (8 atoms, 243 k-points, bands at 5 k-points): 32 s on 16 vCPUs (AMD EPYC).", "HSE06 single point (8 atoms, 243 k-points): 10 s on 16 vCPUs (AMD EPYC).", "r²SCAN+SOC single point with band energies (8 atoms, 400 k-points, with a search for the band edges over many further k-points): 8 s on 16 vCPUs (AMD EPYC).", "HSE06+SOC single point with band energies (8 atoms, 243 k-points, bands at 2 k-points): 2.2 min on 16 vCPUs (AMD EPYC).", "Together these used 48 vCPU-minutes."]}}